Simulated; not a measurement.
{"formula": "La8Ge5P", "space_group": "I-4", "property": "Bader charges", "method": {"name": "r²SCAN, with Bader's analysis of the density", "program": "our DFT code", "known_error": "In our tests on over 100 crystals, our DFT code's and VASP's mean charges of an element differed by 0.01 e in the median, and by about 0.3 e at most, in perchlorates, where our DFT code's match a calculation with all the electrons."}, "notes": ["A Bader charge is not an oxidation state: in a salt it's usually smaller, and in an alloy it also counts how the atoms share the space.", "Our own script averages the atoms' charges, and gives any maximum of the density on a bond between two like atoms of a non-metal or metalloid to those atoms.", "Electrons between the atoms, as in an electride, count as an atom's unless the density has a maximum there."], "values": {"mean_charges_e": {"La": 1.39, "Ge": -1.87, "P": -1.82}, "mean_basin_volumes_Å3": {"La": 24.8, "Ge": 35.2, "P": 32.7}}, "structure": {"cell": {"a": 9.333, "c": 9.336}, "sites": [["La", "8g", 0.0662, 0.3164, 0.9408], ["La", "8g", 0.0668, 0.1883, 0.3078], ["Ge", "2a", 0, 0, 0], ["Ge", "8g", 0.1254, 0.249, 0.6251], ["P", "2c", 0, 0.5, 0.25]], "relaxed_in": "r²SCAN", "starting_structure": "a calculated one from the Alexandria database"}, "ground_state": {"method": "r²SCAN", "program": "our DFT code", "energy_above_hull_meV_per_atom": 13, "magnetic_order": "none"}, "run_times": {"this_property": ["Our DFT code, r²SCAN single point with Bader charges (14 atoms, 6×6×6 k-mesh): 23 s on 16 vCPUs (AMD EPYC)."]}}